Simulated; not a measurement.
{"formula": "NiPt", "space_group": "Pmmn", "property": "magnetic ground state among collinear orders", "method": {"name": "r²SCAN", "program": "dft", "known_error": "On metals of V to Ni other than oxides and halides in our tests, it told rightly whether a magnet has a net moment or is an antiferromagnet in 82 of 96, made strong magnets' net moments 14% too large on average, and gave moments to 13 of 22 that have no magnetic order. Its competing phases and elements may have used any of our builds. Put on one zero, their energies agreed within 0.13 meV per atom in nine of ten, but about one magnetic run in fifty ended in another state."}, "notes": ["The moments are spins alone, and a site's is that within a sphere whose radius is about 0.4 of its atom's shortest bond.", "The values with spin–orbit coupling rest on a further run, with no atom moved and the spins started along c. All the others leave it out.", "Moments that are too large can reverse the polarisation's sign, as they do in iron.", "In our tests r²SCAN made most magnetic metals' net moments too large, a few by over half. A weak moment can be several times too large, and even a large one may not be real."], "caution": "Some of these results are doubtful; see the notes after them.", "values": {"magnetic_order": "ferromagnetic", "kind_of_order_is_decided_in_this_method": true, "net_moment_μB_per_formula_unit": 1.27, "magnetisation_T": 0.56, "site_moments_μB": {"Ni": 0.98, "Pt": 0.38}, "spin_polarisation_at_fermi_level_percent": -74, "with_spin_orbit": {"sizes_of_spin_moments_μB": {"Ni": 0.95, "Pt": 0.36}, "net_spin_moment_μB_per_formula_unit": 1.22}, "without_it_on_the_same_k_points": {"sizes_of_spin_moments_μB": {"Ni": 0.97, "Pt": 0.38}, "net_spin_moment_μB_per_formula_unit": 1.27}, "list_of_orders": [{"order": "parallel spins", "energy_meV_per_magnetic_atom": 0}, {"order": "spins opposed in all of the Ni–Pt pairs at 2.52 Å, all of the Ni–Ni pairs at 2.63 Å, none at 2.70 Å and none of the Pt–Pt pairs at 2.76 Å (0.2 μB on Pt)", "energy_meV_per_magnetic_atom": 48}, {"order": "spins opposed in none of the Ni–Pt pairs at 2.52 Å, none of the Ni–Ni pairs at 2.63 Å, none at 2.70 Å and all of the Pt–Pt pairs at 2.76 Å (0.2 μB on Pt)", "energy_meV_per_magnetic_atom": 56}]}, "measured": ["Measured on Ni0.5Pt0.5 (alloy, Fm-3m): ordered moment 0.28 μB (for Ni, magnetic diffuse neutron scattering).", "Measured on Ni0.5Pt0.5 (alloy, Fm-3m): ordered moment 0.17 μB (for Pt, magnetic diffuse neutron scattering).", "Measured on NiPt (disordered, Fm-3m): saturation moment per atom 0.25 μB (disordered, vibrating sample magnetometer).", "Measured on Ni0.5Pt0.5 (alloy, Fm-3m): saturation moment per atom 0.22 μB (average moment per atom)."], "structure": {"origin_choice": 2, "cell": {"a": 2.694, "b": 3.711, "c": 5.286}, "sites": [["Ni", "2a", 0.25, 0.25, 0.1226], ["Pt", "2a", 0.25, 0.25, 0.645]], "relaxed_in": "r²SCAN", "starting_structure": "a calculated one from the Alexandria database"}, "ground_state": {"method": "r²SCAN", "program": "dft", "energy_above_hull_meV_per_atom": 60}, "notes_on_the_results": {"notes": ["By their coarse meshes of k-points, the list's energies can be several meV off.", "The polarisation is averaged over about 0.1 eV, and is negative since it favours the minority spin.", "The crystal lies 60 meV per atom above another structure of this formula, one from the Materials Project in space group P4/mmm.", "This is the lowest state found from 21 collinear starts. The list's distances and energies, per Ni, are from rougher runs with fewer k-points, on the structure relaxed from parallel spins. With the two compared states relaxed and with the full k-points, the best other state lies 34 meV per Ni higher. The list leaves out further states, from +64 up.", "The best other state, which lay at +48 meV per Ni in the rougher runs, has relaxed into a structure that differs from the ground state's by a strain of up to 1.9% and shifts of up to 0.05 Å. A start with parallel spins that is relaxed from there reaches no clearly lower form."]}}